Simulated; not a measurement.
{"formula": "SrCuCrS3", "space_group": "Cmcm", "property": "effective masses", "method": {"name": "r²SCAN without spin–orbit coupling or phonons, as the bare bands' conductivity masses, averaged over each edge's carriers at 300 K", "program": "The DFT code and BoltzTraP2 26.3.1", "known_error": "We have no test on magnets, whose masses depend strongly on the functional."}, "notes": ["A carrier's mass is the harmonic mean over directions.", "The distance to the next band is the least at one k-point, among the states within 0.1 eV of the edge.", "A density-of-states mass is that of one band with both spins which would hold as many carriers.", "The moments are held in their order, which a real crystal may have lost at 300 K. Another order, even of nearly the same energy, can halve or double a heavy mass.", "Coordinates of k are in the reciprocal axes of the conventional cell.", "The remaining notes are on the crystal's structure and ground state.", "r²SCAN can choose the wrong magnetic order, or give one to a crystal that really has none."], "caution": "Some of these results are doubtful; see the notes after them.", "values": {"electron_mass_mₑ": 1.0, "electron_masses_by_direction_mₑ": {"along c": 0.41, "along a": 2.2, "along b": 7.3}, "electron_density_of_states_mass_mₑ": 2.0, "effective_density_of_conduction_states_at_300_K_per_cm3": 7e+19, "conduction_bottom_at": "near k = (0.42, 1, 0)", "distance_to_the_next_conduction_band_of_its_spin_eV": 0.33, "distance_to_the_conduction_bottom_of_the_other_spin_eV": 0.89, "hole_mass_mₑ": 0.94, "hole_masses_by_direction_mₑ": {"along a": 0.41, "along c": 1.9, "along b": 4.3}, "hole_density_of_states_mass_mₑ": 0.96, "effective_density_of_valence_states_at_300_K_per_cm3": 2.4e+19, "valence_top_at": "Γ", "distance_to_the_next_valence_band_of_its_spin_eV": 0.12, "distance_to_the_valence_top_of_the_other_spin_eV": 0.03}, "structure": {"cell": {"a": 3.764, "b": 12.64, "c": 9.422}, "sites": [["Sr", "4c", 0, 0.25, 0.25], ["Cu", "4c", 0, 0.5322, 0.25], ["Cr", "4a", 0, 0, 0], ["S", "4c", 0, 0.9309, 0.25], ["S", "8f", 0, 0.3733, 0.5459]], "relaxed_in": "r²SCAN", "starting_structure": "a calculated one from the Open Quantum Materials Database"}, "ground_state": {"method": "r²SCAN", "program": "dft", "energy_above_hull_meV_per_atom": 48, "magnetic_order": "ferromagnetic"}, "notes_on_the_results": {"notes": ["The gap of these bands, 0.34 eV, is well under HSE06's, 0.88, but HSE06 can overstate the gaps of such compounds, so either may be the nearer.", "The real crystal may be a metal, without these band edges.", "The remaining notes are on the crystal's structure and ground state.", "Without a U, the gap in r²SCAN of a compound with moments on an open d shell can be several times too narrow."]}, "run_times": {"this_property": ["r²SCAN single point with band energies, 5 runs (12 atoms, 160 k-points, spin-polarised): from 20 s (bands at 251 k-points) to 29 s (bands at 320 k-points) on 16 vCPUs (AMD EPYC), summing to 2.0 min.", "r²SCAN single point with band energies (12 atoms, 160 k-points, bands at 1 k-point, spin-polarised): 25 s on 4 vCPUs (AMD EPYC).", "BoltzTraP2, band interpolation and Boltzmann transport (12 atoms, 10 bands, 556 irreducible k-points): 8 s on 4 vCPUs (Intel Xeon).", "Together these used 35 vCPU-minutes."]}}